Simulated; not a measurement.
{"formula": "Ca2V2O7", "space_group": "C2/m", "property": "surface energy and band edges", "of": {"face": "(0 1 0)", "termination": "Ca, with 2 O at 0.41 Å beneath it as cut"}, "method": {"name": "r²SCAN on a slab, with HSE06 for the band edges that are marked so", "program": "dft", "known_error": "In our tests on ten faces, ionisation energies were on average 0.4 eV off in HSE06 and 0.8 in r²SCAN, and up to 1.1 and 1.7 too low (MgO), and seven faces' affinities 0.3 and 0.4 eV off on average, and up to 0.9 and 1.2; the surface energy is untested."}, "notes": ["The band edges are the crystal's own, and leave out the face's states in the gap.", "The cut breaks 11.5 Ca–O (2.34 Å) bonds per nm², for the two new faces together.", "The slab is bare and stoichiometric. A learned potential (PET-OMat) chose its cut and starting positions, from which r²SCAN relaxed it, with its middle held. A reconstruction may have been missed.", "The remaining notes are on the crystal's structure and ground state.", "In our tests on thirteen oxides of pentavalent V, the gap in r²SCAN was from 13% narrower than the measured one to 30% wider, and more often wider."], "values": {"surface_energy_J_per_m2": 0.72, "ionisation_energy_eV": 6.0, "electron_affinity_eV": 2.4, "ionisation_energy_hse06_eV": 6.73, "electron_affinity_hse06_eV": 1.95, "gap_at_face_eV": 3.5, "filled_surface_states_above_valence_top_eV": 0.1, "tensile_surface_stress_averaged_over_directions_N_per_m": -0.1, "outer_atoms_move_out_from_slab_middle_A": {"Ca": -0.25}}, "structure": {"cell": {"a": 7.221, "b": 9.262, "c": 4.951, "beta": 102.31}, "sites": [["Ca", "4g", 0, 0.3054, 0], ["V", "4i", 0.225, 0, 0.4105], ["O", "2c", 0, 0, 0.5], ["O", "4i", 0.3864, 0, 0.7123], ["O", "8j", 0.2408, 0.1503, 0.2227]], "relaxed_in": "r²SCAN", "starting_structure": "a calculated one from the Alexandria database", "slab": {"atoms": 55, "thickness_A": 23.2, "surface_cell": {"a": 4.95, "b": 7.22, "gamma": 77.7}}}, "ground_state": {"method": "r²SCAN", "program": "dft", "energy_above_hull_meV_per_atom": 0, "magnetic_order": "none"}, "run_times": {"this_property": ["The learned potential PET-OMat, first guess at the structure, which DFT may not use (11 atoms): 9 s on 4 vCPUs (AMD EPYC).", "The learned potential PET-OMat, screening and relaxations of candidate slabs, 3 runs (at most 128 atoms): from 79 s (1 face) to 11 min (14 faces) on 16 vCPUs (AMD EPYC), summing to 14 min.", "r²SCAN relaxation in a fixed cell, 6 runs (cell with vacuum): from 15 s (22 atoms, 12 k-points, 6 steps) to 67 s (110 atoms, 6 k-points, 6 steps) on 16 vCPUs (AMD EPYC), summing to 2.8 min.", "r²SCAN single point, 7 runs (cell with vacuum): from 8 s (22 atoms, 20 k-points) to 43 s (110 atoms, 9 k-points) on 16 vCPUs, summing to 2.3 min.", "r²SCAN single point, 5 runs: from 7 s (11 atoms, 90 k-points) to 10 s (22 atoms, 45 k-points) on 4 vCPUs (AMD EPYC), summing to 46 s.", "r²SCAN single point with band energies, 3 runs (cell with vacuum): from 30 s (33 atoms, 20 k-points, bands at 38 k-points) to 78 s (110 atoms, 9 k-points, bands at 14 k-points) on 16 vCPUs (AMD EPYC), summing to 2.4 min.", "r²SCAN single point with band energies, 2 runs (11 atoms, bands at 1 k-point): 6 s (36 k-points) and 7 s (54 k-points) on 4 vCPUs (AMD EPYC).", "HSE06 single point with band energies (11 atoms, 36 k-points, bands at 4 k-points): 14 s on 16 vCPUs (AMD EPYC).", "HSE06 single point, 3 runs (cell with vacuum): from 22 s (22 atoms, 9 k-points) to 81 s (66 atoms, 4 k-points) on 16 vCPUs (AMD EPYC), summing to 2.1 min.", "Together these used 6.4 vCPU-hours.", "These runs were for 3 cuts of its faces together."]}}